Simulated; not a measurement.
{"material": "amorphous Y₀.₆P₀.₄O₁.₉ on 4H-SiC", "family": "amorphous insulators on GaN and silicon carbide", "design": {"channel": "4H-SiC", "host": "Y", "guest": "P", "share": 0.4, "nitrogen": 0}, "what": "one periodic stack of amorphous Y₀.₆P₀.₄O₁.₉ and 4H-SiC(0001), with two interfaces", "formula": "Y19C120H24O73P13Si120", "method": "Quenched from the melt with the learned potential PET-MAD, and partly relaxed in r²SCAN with the channel's inner planes held. The barriers use this stack's line-up, HSE06 edges for the channel, and dielectric-dependent PBE0 edges for the vibrating glass. The channel is two mirrored halves, whose backs are capped with hydrogen and face each other across a gap.", "check_against_measurements": {"summary": "Barriers for holes were compared with 18 photoemission values from three groups, mostly of simple oxides on GaN. A change of insulator within one group's values was 0.63 eV off, against 1.03 eV for predicting no change, but among the metal oxides alone it was hardly better than predicting no change. Barriers for electrons failed the same check (1.6 eV off, no better than no change), and oxynitrides, the interface's own dipole and the other properties are unchecked.", "properties": {"barrier for holes": {"bar": "missed, with an error in a change of 0.63 eV, where 0.5 was allowed and predicting no change gives 1.03", "least_change_taken_as_resolved": "0.65 eV"}}, "failed": {"barrier for electrons": "an error in a change of 1.63 eV, against a bar of 0.50 and 1.60 for predicting no change"}}, "known_limit": "Against 12 measured cases on GaN and SiC, ten of this method's conduction edges were within about 0.8 eV, as often high as low. MgO's was about 3 eV too low, and that of an oxide of Al and Ti 1.5 eV too high. So a change in the barrier for electrons between insulators was no better than predicting none.", "caveats": ["By our own rule, a cell is partly crystallised if its cations' strongest Bragg peak is over half a perfect crystal's. Glassy ones have 0.15 to 0.4 of it, and some lie between.", "The hybrid's gaps of these glasses can miss those of real films by about 2 eV either way. Silica's is 9.9 eV against a measured 8.9 (Afanas'ev and Stesmans, 2000), and MgO's barriers on GaN are 2.3 eV for holes and 0.1 for electrons, against a measured 1.2 and 2.8 (Supardan and colleagues, 2019)."], "quench_ps": 13.8, "partly_crystallised": false, "strongest_bragg_peak_of_the_cations": 0.253, "barriers_ev": {"electrons": 0.644, "holes": 3.678}, "r2scan_gap_at_one_k_point_ev": 2.548, "largest_force_left_ev_angstrom": 1.01, "structure_from_learned_potential": {"lattice_angstrom": [[9.228, 5.328, 0.0], [-9.228, 5.328, 0.0], [0.0, 0.0, 44.682]], "sites_fractional": [["Si", 0.002, 0.5029, 0.611], ["Si", 0.1664, 0.8377, 0.6145], ["Si", 0.0084, 0.0105, 0.615], ["Si", 0.1719, 0.3389, 0.6144], ["Si", 0.3371, 0.675, 0.6149], ["Si", 0.3351, 0.1673, 0.614], ["Si", 0.5031, 0.5041, 0.6158], ["Si", 0.6701, 0.8371, 0.6152], ["Si", 0.5014, 0.0047, 0.6135], ["Si", 0.6698, 0.3364, 0.6096], ["Si", 0.8348, 0.6702, 0.6146], ["Si", 0.8357, 0.1726, 0.6118], ["C", 0.1679, 0.6699, 0.5997], ["C", 0.3336, 0.0017, 0.5987], ["C", 0.171, 0.1724, 0.599], ["C", 0.3375, 0.5061, 0.6004], ["C", 0.5043, 0.8379, 0.5995], ["C", 0.5023, 0.3368, 0.5998], ["C", 0.6685, 0.6693, 0.6], ["C", 0.8374, 0.0057, 0.6006], ["C", 0.6695, 0.1698, 0.5978], ["C", 0.8364, 0.5054, 0.5981], ["C", 0.9999, 0.8384, 0.6001], ["C", 0.0036, 0.3366, 0.5986], ["Si", 0.1673, 0.6675, 0.5573], ["Si", 0.3328, 1.0, 0.5573], ["Si", 0.1672, 0.1672, 0.5574], ["Si", 0.3345, 0.5014, 0.558], ["Si", 0.5006, 0.8336, 0.5576], ["Si", 0.4997, 0.334, 0.5573], ["Si", 0.6665, 0.667, 0.5578], ["Si", 0.8339, 0.0006, 0.5576], ["Si", 0.6667, 0.1664, 0.5562], ["Si", 0.834, 0.5017, 0.5564], ["Si", 0.9999, 0.8346, 0.5578], ["Si", 0.001, 0.3336, 0.5567], ["C", 0.1667, 0.5, 0.543], ["C", 0.3333, 0.8333, 0.543], ["C", 0.1667, 1.0, 0.543], ["C", 0.3333, 0.3333, 0.543], ["C", 0.5, 0.6667, 0.543], ["C", 0.5, 0.1667, 0.543], ["C", 0.6667, 0.5, 0.543], ["C", 0.8333, 0.8333, 0.543], ["C", 0.6667, 1.0, 0.543], ["C", 0.8333, 0.3333, 0.543], ["C", 0.0, 0.6667, 0.543], ["C", 0.0, 0.1667, 0.543], ["Si", 0.1667, 0.5, 0.5006], ["Si", 0.3333, 0.8333, 0.5006], ["Si", 0.1667, 1.0, 0.5006], ["Si", 0.3333, 0.3333, 0.5006], ["Si", 0.5, 0.6667, 0.5006], ["Si", 0.5, 0.1667, 0.5006], ["Si", 0.6667, 0.5, 0.5006], ["Si", 0.8333, 0.8333, 0.5006], ["Si", 0.6667, 1.0, 0.5006], ["Si", 0.8333, 0.3333, 0.5006], ["Si", 0.0, 0.6667, 0.5006], ["Si", 0.0, 0.1667, 0.5006], ["C", 0.1667, 0.6667, 0.4865], ["C", 0.3333, 0.0, 0.4865], ["C", 0.1667, 0.1667, 0.4865], ["C", 0.3333, 0.5, 0.4865], ["C", 0.5, 0.8333, 0.4865], ["C", 0.5, 0.3333, 0.4865], ["C", 0.6667, 0.6667, 0.4865], ["C", 0.8333, 0.0, 0.4865], ["C", 0.6667, 0.1667, 0.4865], ["C", 0.8333, 0.5, 0.4865], ["C", 0.0, 0.8333, 0.4865], ["C", 0.0, 0.3333, 0.4865], ["Si", 0.1667, 0.6667, 0.4442], ["Si", 0.3333, 0.0, 0.4442], ["Si", 0.1667, 0.1667, 0.4442], ["Si", 0.3333, 0.5, 0.4442], ["Si", 0.5, 0.8333, 0.4442], ["Si", 0.5, 0.3333, 0.4442], ["Si", 0.6667, 0.6667, 0.4442], ["Si", 0.8333, 0.0, 0.4442], ["Si", 0.6667, 0.1667, 0.4442], ["Si", 0.8333, 0.5, 0.4442], ["Si", 0.0, 0.8333, 0.4442], ["Si", 0.0, 0.3333, 0.4442], ["C", 1.0, 0.5, 0.4303], ["C", 0.1667, 0.8333, 0.4303], ["C", 0.0, 0.0, 0.4303], ["C", 0.1667, 0.3333, 0.4303], ["C", 0.3333, 0.6667, 0.4303], ["C", 0.3333, 0.1667, 0.4303], ["C", 0.5, 0.5, 0.4303], ["C", 0.6667, 0.8333, 0.4303], ["C", 0.5, 1.0, 0.4303], ["C", 0.6667, 0.3333, 0.4303], ["C", 0.8333, 0.6667, 0.4303], ["C", 0.8333, 0.1667, 0.4303], ["Si", 1.0, 0.5, 0.3879], ["Si", 0.1667, 0.8333, 0.3879], ["Si", 0.0, 0.0, 0.3879], ["Si", 0.1667, 0.3333, 0.3879], ["Si", 0.3333, 0.6667, 0.3879], ["Si", 0.3333, 0.1667, 0.3879], ["Si", 0.5, 0.5, 0.3879], ["Si", 0.6667, 0.8333, 0.3879], ["Si", 0.5, 1.0, 0.3879], ["Si", 0.6667, 0.3333, 0.3879], ["Si", 0.8333, 0.6667, 0.3879], ["Si", 0.8333, 0.1667, 0.3879], ["C", 0.1667, 0.6667, 0.3738], ["C", 0.3333, 0.0, 0.3738], ["C", 0.1667, 0.1667, 0.3738], ["C", 0.3333, 0.5, 0.3738], ["C", 0.5, 0.8333, 0.3738], ["C", 0.5, 0.3333, 0.3738], ["C", 0.6667, 0.6667, 0.3738], ["C", 0.8333, 0.0, 0.3738], ["C", 0.6667, 0.1667, 0.3738], ["C", 0.8333, 0.5, 0.3738], ["C", 0.0, 0.8333, 0.3738], ["C", 0.0, 0.3333, 0.3738], ["H", 0.1667, 0.6667, 0.3498], ["H", 0.3333, 0.0, 0.3498], ["H", 0.1667, 0.1667, 0.3498], ["H", 0.3333, 0.5, 0.3498], ["H", 0.5, 0.8333, 0.3498], ["H", 0.5, 0.3333, 0.3498], ["H", 0.6667, 0.6667, 0.3498], ["H", 0.8333, 0.0, 0.3498], ["H", 0.6667, 0.1667, 0.3498], ["H", 0.8333, 0.5, 0.3498], ["H", 0.0, 0.8333, 0.3498], ["H", 0.0, 0.3333, 0.3498], ["Si", 0.0049, 0.5012, 0.0006], ["Si", 0.171, 0.8376, 0.9973], ["Si", 0.0056, 0.0067, 0.0007], ["Si", 0.1686, 0.3361, 0.0025], ["Si", 0.3389, 0.6688, 0.9962], ["Si", 0.3324, 0.1651, 0.0013], ["Si", 0.4992, 0.4933, 0.9991], ["Si", 0.6743, 0.8367, 0.0002], ["Si", 0.5032, 0.0061, 0.9975], ["Si", 0.672, 0.3369, 0.9992], ["Si", 0.8371, 0.6731, 0.0002], ["Si", 0.8394, 0.1722, 0.0009], ["C", 0.172, 0.6695, 0.0122], ["C", 0.3356, 0.9997, 0.0142], ["C", 0.1696, 0.1712, 0.0156], ["C", 0.3369, 0.5035, 0.0134], ["C", 0.5044, 0.8363, 0.0117], ["C", 0.503, 0.332, 0.0146], ["C", 0.6671, 0.666, 0.0136], ["C", 0.8363, 0.004, 0.0145], ["C", 0.671, 0.1693, 0.0134], ["C", 0.839, 0.5058, 0.0131], ["C", 0.0041, 0.837, 0.0137], ["C", 0.0026, 0.3362, 0.016], ["Si", 0.1682, 0.6676, 0.0553], ["Si", 0.3337, 0.9995, 0.0559], ["Si", 0.1672, 0.1674, 0.057], ["Si", 0.3342, 0.5012, 0.0559], ["Si", 0.5003, 0.8338, 0.0551], ["Si", 0.5005, 0.3329, 0.0562], ["Si", 0.6664, 0.6662, 0.0561], ["Si", 0.8334, 0.0007, 0.0565], ["Si", 0.6667, 0.1666, 0.0558], ["Si", 0.8344, 0.5013, 0.056], ["Si", 0.0012, 0.8338, 0.0559], ["Si", 0.0002, 0.3338, 0.0573], ["C", 0.1667, 0.5, 0.0703], ["C", 0.3333, 0.8333, 0.0703], ["C", 0.1667, 1.0, 0.0703], ["C", 0.3333, 0.3333, 0.0703], ["C", 0.5, 0.6667, 0.0703], ["C", 0.5, 0.1667, 0.0703], ["C", 0.6667, 0.5, 0.0703], ["C", 0.8333, 0.8333, 0.0703], ["C", 0.6667, 1.0, 0.0703], ["C", 0.8333, 0.3333, 0.0703], ["C", 0.0, 0.6667, 0.0703], ["C", 0.0, 0.1667, 0.0703], ["Si", 0.1667, 0.5, 0.1127], ["Si", 0.3333, 0.8333, 0.1127], ["Si", 0.1667, 1.0, 0.1127], ["Si", 0.3333, 0.3333, 0.1127], ["Si", 0.5, 0.6667, 0.1127], ["Si", 0.5, 0.1667, 0.1127], ["Si", 0.6667, 0.5, 0.1127], ["Si", 0.8333, 0.8333, 0.1127], ["Si", 0.6667, 1.0, 0.1127], ["Si", 0.8333, 0.3333, 0.1127], ["Si", 0.0, 0.6667, 0.1127], ["Si", 0.0, 0.1667, 0.1127], ["C", 0.1667, 0.6667, 0.1268], ["C", 0.3333, 0.0, 0.1268], ["C", 0.1667, 0.1667, 0.1268], ["C", 0.3333, 0.5, 0.1268], ["C", 0.5, 0.8333, 0.1268], ["C", 0.5, 0.3333, 0.1268], ["C", 0.6667, 0.6667, 0.1268], ["C", 0.8333, 0.0, 0.1268], ["C", 0.6667, 0.1667, 0.1268], ["C", 0.8333, 0.5, 0.1268], ["C", 0.0, 0.8333, 0.1268], ["C", 0.0, 0.3333, 0.1268], ["Si", 0.1667, 0.6667, 0.1691], ["Si", 0.3333, 0.0, 0.1691], ["Si", 0.1667, 0.1667, 0.1691], ["Si", 0.3333, 0.5, 0.1691], ["Si", 0.5, 0.8333, 0.1691], ["Si", 0.5, 0.3333, 0.1691], ["Si", 0.6667, 0.6667, 0.1691], ["Si", 0.8333, 0.0, 0.1691], ["Si", 0.6667, 0.1667, 0.1691], ["Si", 0.8333, 0.5, 0.1691], ["Si", 0.0, 0.8333, 0.1691], ["Si", 0.0, 0.3333, 0.1691], ["C", 1.0, 0.5, 0.183], ["C", 0.1667, 0.8333, 0.183], ["C", 0.0, 0.0, 0.183], ["C", 0.1667, 0.3333, 0.183], ["C", 0.3333, 0.6667, 0.183], ["C", 0.3333, 0.1667, 0.183], ["C", 0.5, 0.5, 0.183], ["C", 0.6667, 0.8333, 0.183], ["C", 0.5, 1.0, 0.183], ["C", 0.6667, 0.3333, 0.183], ["C", 0.8333, 0.6667, 0.183], ["C", 0.8333, 0.1667, 0.183], ["Si", 1.0, 0.5, 0.2254], ["Si", 0.1667, 0.8333, 0.2254], ["Si", 0.0, 0.0, 0.2254], ["Si", 0.1667, 0.3333, 0.2254], ["Si", 0.3333, 0.6667, 0.2254], ["Si", 0.3333, 0.1667, 0.2254], ["Si", 0.5, 0.5, 0.2254], ["Si", 0.6667, 0.8333, 0.2254], ["Si", 0.5, 1.0, 0.2254], ["Si", 0.6667, 0.3333, 0.2254], ["Si", 0.8333, 0.6667, 0.2254], ["Si", 0.8333, 0.1667, 0.2254], ["C", 0.1667, 0.6667, 0.2395], ["C", 0.3333, 0.0, 0.2395], ["C", 0.1667, 0.1667, 0.2395], ["C", 0.3333, 0.5, 0.2395], ["C", 0.5, 0.8333, 0.2395], ["C", 0.5, 0.3333, 0.2395], ["C", 0.6667, 0.6667, 0.2395], ["C", 0.8333, 0.0, 0.2395], ["C", 0.6667, 0.1667, 0.2395], ["C", 0.8333, 0.5, 0.2395], ["C", 0.0, 0.8333, 0.2395], ["C", 0.0, 0.3333, 0.2395], ["H", 0.1667, 0.6667, 0.2635], ["H", 0.3333, 0.0, 0.2635], ["H", 0.1667, 0.1667, 0.2635], ["H", 0.3333, 0.5, 0.2635], ["H", 0.5, 0.8333, 0.2635], ["H", 0.5, 0.3333, 0.2635], ["H", 0.6667, 0.6667, 0.2635], ["H", 0.8333, 0.0, 0.2635], ["H", 0.6667, 0.1667, 0.2635], ["H", 0.8333, 0.5, 0.2635], ["H", 0.0, 0.8333, 0.2635], ["H", 0.0, 0.3333, 0.2635], ["P", 0.1676, 0.149, 0.8183], ["O", 0.0189, 0.0259, 0.6516], ["O", 0.1969, 0.6297, 0.8348], ["O", 0.1613, 0.8344, 0.6501], ["O", 0.496, 0.5558, 0.878], ["P", 0.8611, 0.7094, 0.7468], ["O", 0.3319, 0.0465, 0.9087], ["O", 0.1757, 0.8398, 0.9611], ["O", 0.7881, 0.0348, 0.8736], ["Y", 0.2132, 0.2152, 0.6812], ["O", 0.68, 0.3438, 0.9637], ["O", 0.7118, 0.1459, 0.7829], ["O", 0.9807, 0.725, 0.7728], ["O", 0.8201, 0.2669, 0.8298], ["Y", 0.6696, 0.4884, 0.6869], ["O", 0.5966, 0.1128, 0.8819], ["O", 0.2323, 0.618, 0.7698], ["O", 0.5742, 0.3655, 0.8901], ["O", 0.8153, 0.3595, 0.6928], ["O", 0.053, 0.5087, 0.7277], ["O", 0.3933, 0.9363, 0.7718], ["O", 0.8325, 0.1501, 0.7285], ["O", 0.6977, 0.3419, 0.647], ["Y", 0.3395, 0.8894, 0.6804], ["O", 0.5509, 0.1905, 0.8175], ["O", 0.8723, 0.2005, 0.9637], ["O", 0.0097, 0.0198, 0.9655], ["O", 0.9733, 0.4748, 0.6483], ["Y", 0.4179, 0.1381, 0.863], ["P", 0.574, 0.4747, 0.8675], ["Y", 0.592, 0.9809, 0.7451], ["Y", 0.4984, 0.2628, 0.9349], ["O", 0.5002, 0.0144, 0.9615], ["P", 0.539, 0.6489, 0.7874], ["O", 0.3098, 0.2951, 0.9162], ["Y", 0.846, 0.3639, 0.7435], ["O", 0.4859, 0.4703, 0.9634], ["O", 0.1268, 0.0185, 0.7979], ["P", 0.4403, 0.1955, 0.7262], ["O", 0.0669, 0.1491, 0.7242], ["P", 0.0088, 0.337, 0.95], ["O", 0.5057, 0.0188, 0.6487], ["P", 0.9595, 0.1532, 0.7469], ["O", 0.5451, 0.8586, 0.8932], ["O", 0.1709, 0.3385, 0.6503], ["P", 0.1827, 0.7343, 0.858], ["O", 0.3421, 0.6944, 0.6508], ["P", 0.7719, 0.7694, 0.9426], ["O", 0.5195, 0.8802, 0.7039], ["Y", 0.1842, 0.4389, 0.8026], ["Y", 0.3422, 0.8588, 0.9292], ["O", 0.3025, 0.8892, 0.8466], ["O", 0.3101, 0.5846, 0.7176], ["O", 0.0294, 0.3397, 0.9176], ["O", 0.9788, 0.8224, 0.7227], ["P", 0.8356, 0.3412, 0.6608], ["Y", 0.4894, 0.6812, 0.6847], ["O", 0.0065, 0.4729, 0.9635], ["Y", 0.8868, 0.7168, 0.8198], ["O", 0.3455, 0.6681, 0.9594], ["O", 0.588, 0.9471, 0.8392], ["P", 0.6285, 0.9953, 0.8734], ["Y", 0.722, 0.7919, 0.8792], ["O", 0.2301, 0.7695, 0.7259], ["O", 0.3331, 0.1696, 0.6497], ["O", 0.4521, 0.3211, 0.7068], ["O", 0.2825, 0.2917, 0.8023], ["O", 0.316, 0.156, 0.9655], ["O", 0.5843, 0.196, 0.7276], ["Y", 0.821, 0.0454, 0.8177], ["O", 0.6832, 0.8372, 0.6512], ["O", 0.052, 0.1962, 0.8232], ["O", 0.4698, 0.5307, 0.7639], ["O", 0.7301, 0.5938, 0.8599], ["O", 0.026, 0.2987, 0.7652], ["O", 0.4218, 0.614, 0.8121], ["O", 0.6445, 0.6623, 0.9237], ["O", 0.0355, 0.7216, 0.8535], ["Y", 0.5145, 0.372, 0.7915], ["O", 0.5087, 0.5039, 0.6522], ["Y", 0.8678, 0.8465, 0.6812], ["O", 0.6774, 0.6787, 0.7012], ["O", 0.3153, 0.0545, 0.7117], ["Y", 0.1508, 0.075, 0.9283], ["O", 0.8401, 0.8702, 0.8362], ["O", 0.8313, 0.661, 0.6513], ["O", 0.8324, 0.6921, 0.9627], ["P", 0.7078, 0.249, 0.8072], ["Y", 0.1926, 0.9278, 0.7565], ["O", 0.8911, 0.0256, 0.7686], ["O", 0.1486, 0.3413, 0.9651], ["O", 0.3852, 0.1979, 0.7575], ["Y", 0.3942, 0.8155, 0.8094], ["O", 0.5877, 0.808, 0.779], ["O", 0.8823, 0.8681, 0.919], ["O", 0.8033, 0.5483, 0.7321], ["O", 0.216, 0.1247, 0.8486], ["O", 0.834, 0.2032, 0.6496], ["P", 0.2084, 0.6192, 0.7351], ["O", 0.2154, 0.7122, 0.8899], ["Y", 0.382, 0.5113, 0.926], ["O", 0.4975, 0.3789, 0.8405], ["O", 0.7073, 0.8429, 0.9633], ["O", 0.6581, 0.6237, 0.8011], ["O", 0.7471, 0.3922, 0.7896]]}, "structure_after_r2scan": {"lattice_angstrom": [[9.228, 5.328, 0.0], [-9.228, 5.328, 0.0], [0.0, 0.0, 44.682]], "sites_fractional": [["Si", 0.9982, 0.4994, 0.6112], ["Si", 0.1614, 0.8328, 0.6138], ["Si", 0.0005, 0.0023, 0.6143], ["Si", 0.1682, 0.3349, 0.6147], ["Si", 0.3318, 0.6711, 0.614], ["Si", 0.3313, 0.1626, 0.6137], ["Si", 0.4979, 0.5001, 0.6148], ["Si", 0.6621, 0.8319, 0.6147], ["Si", 0.4984, 0.0015, 0.6132], ["Si", 0.6666, 0.333, 0.6098], ["Si", 0.8294, 0.6674, 0.6145], ["Si", 0.832, 0.1684, 0.6113], ["C", 0.1634, 0.6659, 0.5995], ["C", 0.3302, 0.9979, 0.5988], ["C", 0.1661, 0.1676, 0.5997], ["C", 0.3329, 0.5024, 0.6005], ["C", 0.4992, 0.8345, 0.5993], ["C", 0.499, 0.3332, 0.6001], ["C", 0.6638, 0.6661, 0.5999], ["C", 0.8316, 0.0006, 0.6007], ["C", 0.6661, 0.167, 0.598], ["C", 0.8327, 0.5027, 0.5987], ["C", 0.9954, 0.8336, 0.6], ["C", 0.0008, 0.3335, 0.599], ["Si", 0.1664, 0.6666, 0.557], ["Si", 0.3324, 0.9993, 0.5571], ["Si", 0.1664, 0.1664, 0.5574], ["Si", 0.3336, 0.5007, 0.5577], ["Si", 0.4997, 0.8332, 0.5573], ["Si", 0.4995, 0.3333, 0.5571], ["Si", 0.6659, 0.6665, 0.5575], ["Si", 0.8329, 0.9998, 0.5574], ["Si", 0.6661, 0.166, 0.5562], ["Si", 0.8335, 0.5015, 0.5565], ["Si", 0.999, 0.8336, 0.5574], ["Si", 0.0009, 0.3333, 0.5567], ["C", 0.1667, 0.5, 0.543], ["C", 0.3333, 0.8333, 0.543], ["C", 0.1667, 1.0, 0.543], ["C", 0.3333, 0.3333, 0.543], ["C", 0.5, 0.6667, 0.543], ["C", 0.5, 0.1667, 0.543], ["C", 0.6667, 0.5, 0.543], ["C", 0.8333, 0.8333, 0.543], ["C", 0.6667, 1.0, 0.543], ["C", 0.8333, 0.3333, 0.543], ["C", 0.0, 0.6667, 0.543], ["C", 0.0, 0.1667, 0.543], ["Si", 0.1667, 0.5, 0.5006], ["Si", 0.3333, 0.8333, 0.5006], ["Si", 0.1667, 1.0, 0.5006], ["Si", 0.3333, 0.3333, 0.5006], ["Si", 0.5, 0.6667, 0.5006], ["Si", 0.5, 0.1667, 0.5006], ["Si", 0.6667, 0.5, 0.5006], ["Si", 0.8333, 0.8333, 0.5006], ["Si", 0.6667, 1.0, 0.5006], ["Si", 0.8333, 0.3333, 0.5006], ["Si", 0.0, 0.6667, 0.5006], ["Si", 0.0, 0.1667, 0.5006], ["C", 0.1667, 0.6667, 0.4865], ["C", 0.3333, 0.0, 0.4865], ["C", 0.1667, 0.1667, 0.4865], ["C", 0.3333, 0.5, 0.4865], ["C", 0.5, 0.8333, 0.4865], ["C", 0.5, 0.3333, 0.4865], ["C", 0.6667, 0.6667, 0.4865], ["C", 0.8333, 0.0, 0.4865], ["C", 0.6667, 0.1667, 0.4865], ["C", 0.8333, 0.5, 0.4865], ["C", 0.0, 0.8333, 0.4865], ["C", 0.0, 0.3333, 0.4865], ["Si", 0.1667, 0.6667, 0.4442], ["Si", 0.3333, 0.0, 0.4442], ["Si", 0.1667, 0.1667, 0.4442], ["Si", 0.3333, 0.5, 0.4442], ["Si", 0.5, 0.8333, 0.4442], ["Si", 0.5, 0.3333, 0.4442], ["Si", 0.6667, 0.6667, 0.4442], ["Si", 0.8333, 0.0, 0.4442], ["Si", 0.6667, 0.1667, 0.4442], ["Si", 0.8333, 0.5, 0.4442], ["Si", 0.0, 0.8333, 0.4442], ["Si", 0.0, 0.3333, 0.4442], ["C", 1.0, 0.5, 0.4303], ["C", 0.1667, 0.8333, 0.4303], ["C", 0.0, 0.0, 0.4303], ["C", 0.1667, 0.3333, 0.4303], ["C", 0.3333, 0.6667, 0.4303], ["C", 0.3333, 0.1667, 0.4303], ["C", 0.5, 0.5, 0.4303], ["C", 0.6667, 0.8333, 0.4303], ["C", 0.5, 1.0, 0.4303], ["C", 0.6667, 0.3333, 0.4303], ["C", 0.8333, 0.6667, 0.4303], ["C", 0.8333, 0.1667, 0.4303], ["Si", 1.0, 0.5, 0.3879], ["Si", 0.1667, 0.8333, 0.3879], ["Si", 0.0, 0.0, 0.3879], ["Si", 0.1667, 0.3333, 0.3879], ["Si", 0.3333, 0.6667, 0.3879], ["Si", 0.3333, 0.1667, 0.3879], ["Si", 0.5, 0.5, 0.3879], ["Si", 0.6667, 0.8333, 0.3879], ["Si", 0.5, 1.0, 0.3879], ["Si", 0.6667, 0.3333, 0.3879], ["Si", 0.8333, 0.6667, 0.3879], ["Si", 0.8333, 0.1667, 0.3879], ["C", 0.1667, 0.6667, 0.3738], ["C", 0.3333, 0.0, 0.3738], ["C", 0.1667, 0.1667, 0.3738], ["C", 0.3333, 0.5, 0.3738], ["C", 0.5, 0.8333, 0.3738], ["C", 0.5, 0.3333, 0.3738], ["C", 0.6667, 0.6667, 0.3738], ["C", 0.8333, 0.0, 0.3738], ["C", 0.6667, 0.1667, 0.3738], ["C", 0.8333, 0.5, 0.3738], ["C", 0.0, 0.8333, 0.3738], ["C", 0.0, 0.3333, 0.3738], ["H", 0.1667, 0.6667, 0.3498], ["H", 0.3333, 0.0, 0.3498], ["H", 0.1667, 0.1667, 0.3498], ["H", 0.3333, 0.5, 0.3498], ["H", 0.5, 0.8333, 0.3498], ["H", 0.5, 0.3333, 0.3498], ["H", 0.6667, 0.6667, 0.3498], ["H", 0.8333, 0.0, 0.3498], ["H", 0.6667, 0.1667, 0.3498], ["H", 0.8333, 0.5, 0.3498], ["H", 0.0, 0.8333, 0.3498], ["H", 0.0, 0.3333, 0.3498], ["Si", 0.0022, 0.4995, 0.0012], ["Si", 0.1671, 0.8353, 0.998], ["Si", 0.0018, 0.0037, 0.0012], ["Si", 0.1668, 0.334, 0.0035], ["Si", 0.3355, 0.6648, 0.997], ["Si", 0.3311, 0.1629, 0.0018], ["Si", 0.4939, 0.4894, 0.9993], ["Si", 0.6715, 0.8335, 0.0002], ["Si", 0.4998, 0.0023, 0.9974], ["Si", 0.6683, 0.3343, 0.9993], ["Si", 0.8337, 0.6697, 0.0007], ["Si", 0.8373, 0.1703, 0.0006], ["C", 0.1694, 0.6679, 0.0123], ["C", 0.3334, 0.9971, 0.0143], ["C", 0.1675, 0.1686, 0.0156], ["C", 0.3343, 0.5011, 0.0141], ["C", 0.5023, 0.8338, 0.0114], ["C", 0.5007, 0.3302, 0.0147], ["C", 0.6636, 0.6629, 0.0135], ["C", 0.8331, 0.0017, 0.0142], ["C", 0.6685, 0.1667, 0.0129], ["C", 0.836, 0.503, 0.0131], ["C", 0.0009, 0.8342, 0.0138], ["C", 0.0001, 0.334, 0.016], ["Si", 0.1676, 0.6673, 0.0555], ["Si", 0.3334, 0.999, 0.056], ["Si", 0.167, 0.167, 0.0571], ["Si", 0.3339, 0.5008, 0.0563], ["Si", 0.5001, 0.8335, 0.0551], ["Si", 0.5001, 0.3325, 0.0564], ["Si", 0.6655, 0.6656, 0.056], ["Si", 0.8329, 0.0005, 0.0564], ["Si", 0.6663, 0.166, 0.0557], ["Si", 0.8338, 0.5008, 0.056], ["Si", 0.0007, 0.8334, 0.0561], ["Si", 0.9997, 0.3333, 0.0573], ["C", 0.1667, 0.5, 0.0703], ["C", 0.3333, 0.8333, 0.0703], ["C", 0.1667, 1.0, 0.0703], ["C", 0.3333, 0.3333, 0.0703], ["C", 0.5, 0.6667, 0.0703], ["C", 0.5, 0.1667, 0.0703], ["C", 0.6667, 0.5, 0.0703], ["C", 0.8333, 0.8333, 0.0703], ["C", 0.6667, 1.0, 0.0703], ["C", 0.8333, 0.3333, 0.0703], ["C", 0.0, 0.6667, 0.0703], ["C", 0.0, 0.1667, 0.0703], ["Si", 0.1667, 0.5, 0.1127], ["Si", 0.3333, 0.8333, 0.1127], ["Si", 0.1667, 1.0, 0.1127], ["Si", 0.3333, 0.3333, 0.1127], ["Si", 0.5, 0.6667, 0.1127], ["Si", 0.5, 0.1667, 0.1127], ["Si", 0.6667, 0.5, 0.1127], ["Si", 0.8333, 0.8333, 0.1127], ["Si", 0.6667, 1.0, 0.1127], ["Si", 0.8333, 0.3333, 0.1127], ["Si", 0.0, 0.6667, 0.1127], ["Si", 0.0, 0.1667, 0.1127], ["C", 0.1667, 0.6667, 0.1268], ["C", 0.3333, 0.0, 0.1268], ["C", 0.1667, 0.1667, 0.1268], ["C", 0.3333, 0.5, 0.1268], ["C", 0.5, 0.8333, 0.1268], ["C", 0.5, 0.3333, 0.1268], ["C", 0.6667, 0.6667, 0.1268], ["C", 0.8333, 0.0, 0.1268], ["C", 0.6667, 0.1667, 0.1268], ["C", 0.8333, 0.5, 0.1268], ["C", 0.0, 0.8333, 0.1268], ["C", 0.0, 0.3333, 0.1268], ["Si", 0.1667, 0.6667, 0.1691], ["Si", 0.3333, 0.0, 0.1691], ["Si", 0.1667, 0.1667, 0.1691], ["Si", 0.3333, 0.5, 0.1691], ["Si", 0.5, 0.8333, 0.1691], ["Si", 0.5, 0.3333, 0.1691], ["Si", 0.6667, 0.6667, 0.1691], ["Si", 0.8333, 0.0, 0.1691], ["Si", 0.6667, 0.1667, 0.1691], ["Si", 0.8333, 0.5, 0.1691], ["Si", 0.0, 0.8333, 0.1691], ["Si", 0.0, 0.3333, 0.1691], ["C", 1.0, 0.5, 0.183], ["C", 0.1667, 0.8333, 0.183], ["C", 0.0, 0.0, 0.183], ["C", 0.1667, 0.3333, 0.183], ["C", 0.3333, 0.6667, 0.183], ["C", 0.3333, 0.1667, 0.183], ["C", 0.5, 0.5, 0.183], ["C", 0.6667, 0.8333, 0.183], ["C", 0.5, 1.0, 0.183], ["C", 0.6667, 0.3333, 0.183], ["C", 0.8333, 0.6667, 0.183], ["C", 0.8333, 0.1667, 0.183], ["Si", 1.0, 0.5, 0.2254], ["Si", 0.1667, 0.8333, 0.2254], ["Si", 0.0, 0.0, 0.2254], ["Si", 0.1667, 0.3333, 0.2254], ["Si", 0.3333, 0.6667, 0.2254], ["Si", 0.3333, 0.1667, 0.2254], ["Si", 0.5, 0.5, 0.2254], ["Si", 0.6667, 0.8333, 0.2254], ["Si", 0.5, 1.0, 0.2254], ["Si", 0.6667, 0.3333, 0.2254], ["Si", 0.8333, 0.6667, 0.2254], ["Si", 0.8333, 0.1667, 0.2254], ["C", 0.1667, 0.6667, 0.2395], ["C", 0.3333, 0.0, 0.2395], ["C", 0.1667, 0.1667, 0.2395], ["C", 0.3333, 0.5, 0.2395], ["C", 0.5, 0.8333, 0.2395], ["C", 0.5, 0.3333, 0.2395], ["C", 0.6667, 0.6667, 0.2395], ["C", 0.8333, 0.0, 0.2395], ["C", 0.6667, 0.1667, 0.2395], ["C", 0.8333, 0.5, 0.2395], ["C", 0.0, 0.8333, 0.2395], ["C", 0.0, 0.3333, 0.2395], ["H", 0.1667, 0.6667, 0.2635], ["H", 0.3333, 0.0, 0.2635], ["H", 0.1667, 0.1667, 0.2635], ["H", 0.3333, 0.5, 0.2635], ["H", 0.5, 0.8333, 0.2635], ["H", 0.5, 0.3333, 0.2635], ["H", 0.6667, 0.6667, 0.2635], ["H", 0.8333, 0.0, 0.2635], ["H", 0.6667, 0.1667, 0.2635], ["H", 0.8333, 0.5, 0.2635], ["H", 0.0, 0.8333, 0.2635], ["H", 0.0, 0.3333, 0.2635], ["P", 0.1377, 0.1161, 0.8186], ["O", 0.0011, 0.0074, 0.6517], ["O", 0.1687, 0.6121, 0.8361], ["O", 0.1529, 0.8265, 0.6496], ["O", 0.4729, 0.5328, 0.8799], ["P", 0.9023, 0.6336, 0.7392], ["O", 0.3227, 0.0173, 0.9089], ["O", 0.1681, 0.839, 0.9613], ["O", 0.7634, 0.0116, 0.8723], ["Y", 0.1844, 0.1779, 0.6783], ["O", 0.6712, 0.3372, 0.9636], ["O", 0.6789, 0.1159, 0.7813], ["O", 0.9503, 0.7038, 0.77], ["O", 0.7934, 0.2381, 0.8281], ["Y", 0.6515, 0.4833, 0.6833], ["O", 0.5777, 0.0953, 0.8807], ["O", 0.1954, 0.5985, 0.7698], ["O", 0.5549, 0.3436, 0.8891], ["O", 0.8187, 0.3442, 0.6939], ["O", 0.9886, 0.5355, 0.7357], ["O", 0.3566, 0.9155, 0.7746], ["O", 0.7831, 0.0884, 0.7272], ["O", 0.6948, 0.336, 0.6482], ["Y", 0.3317, 0.8805, 0.6776], ["O", 0.526, 0.1701, 0.8175], ["O", 0.8739, 0.202, 0.9629], ["O", 0.0026, 0.0145, 0.9658], ["O", 0.9684, 0.4699, 0.6491], ["Y", 0.3878, 0.1149, 0.8651], ["P", 0.5457, 0.4506, 0.8675], ["Y", 0.5412, 0.9375, 0.7457], ["Y", 0.4938, 0.2319, 0.9349], ["O", 0.4909, 0.0067, 0.961], ["P", 0.497, 0.6173, 0.7876], ["O", 0.2889, 0.2541, 0.915], ["Y", 0.7943, 0.2993, 0.7423], ["O", 0.4688, 0.4578, 0.9638], ["O", 0.0908, 0.9798, 0.7993], ["P", 0.4197, 0.1784, 0.7239], ["O", 0.0156, 0.0794, 0.7217], ["P", 0.0112, 0.3399, 0.9504], ["O", 0.5033, 0.013, 0.6489], ["P", 0.9184, 0.1025, 0.7444], ["O", 0.5222, 0.8384, 0.8926], ["O", 0.1697, 0.3321, 0.6513], ["P", 0.1512, 0.7141, 0.8592], ["O", 0.3305, 0.6872, 0.6503], ["P", 0.7628, 0.7562, 0.9429], ["O", 0.4762, 0.8307, 0.7054], ["Y", 0.1723, 0.4055, 0.7968], ["Y", 0.3294, 0.8324, 0.9308], ["O", 0.2736, 0.87, 0.848], ["O", 0.22, 0.5427, 0.7155], ["O", 0.0456, 0.3526, 0.9183], ["O", 0.945, 0.7478, 0.7153], ["P", 0.8326, 0.3335, 0.661], ["Y", 0.4368, 0.6327, 0.6849], ["O", 0.0056, 0.4731, 0.9638], ["Y", 0.8552, 0.6926, 0.8196], ["O", 0.3367, 0.6591, 0.96], ["O", 0.561, 0.9257, 0.8385], ["P", 0.6043, 0.9742, 0.8726], ["Y", 0.6993, 0.7694, 0.8807], ["O", 0.2078, 0.7689, 0.7274], ["O", 0.3277, 0.1579, 0.6499], ["O", 0.4404, 0.3081, 0.7057], ["O", 0.2563, 0.2485, 0.8007], ["O", 0.3158, 0.1488, 0.9659], ["O", 0.5554, 0.1622, 0.7255], ["Y", 0.7939, 0.0205, 0.8181], ["O", 0.6629, 0.8264, 0.6512], ["O", 0.0284, 0.1732, 0.8207], ["O", 0.4008, 0.488, 0.7671], ["O", 0.699, 0.5697, 0.8576], ["O", 0.9932, 0.2637, 0.7571], ["O", 0.3947, 0.5915, 0.8146], ["O", 0.6351, 0.6474, 0.9242], ["O", 0.0055, 0.704, 0.8532], ["Y", 0.4919, 0.3458, 0.7922], ["O", 0.4968, 0.4951, 0.6517], ["Y", 0.8259, 0.8382, 0.6812], ["O", 0.6409, 0.6583, 0.7018], ["O", 0.2897, 0.039, 0.7105], ["Y", 0.1416, 0.0356, 0.9312], ["O", 0.809, 0.843, 0.8355], ["O", 0.8161, 0.6597, 0.6517], ["O", 0.8276, 0.6841, 0.9629], ["P", 0.6795, 0.221, 0.8062], ["Y", 0.1793, 0.9318, 0.7578], ["O", 0.8645, 0.9931, 0.7697], ["O", 0.1487, 0.3413, 0.9658], ["O", 0.3682, 0.1815, 0.7558], ["Y", 0.3613, 0.7909, 0.8122], ["O", 0.5417, 0.7715, 0.777], ["O", 0.8724, 0.8526, 0.9186], ["O", 0.7498, 0.5035, 0.7351], ["O", 0.183, 0.0959, 0.8491], ["O", 0.8305, 0.1962, 0.6498], ["P", 0.1661, 0.6154, 0.7366], ["O", 0.181, 0.6941, 0.8913], ["Y", 0.3421, 0.4637, 0.9273], ["O", 0.4623, 0.3571, 0.8405], ["O", 0.7023, 0.8344, 0.9629], ["O", 0.6269, 0.5976, 0.7955], ["O", 0.7208, 0.3625, 0.7876]]}, "definitions": "The barrier for holes is the channel's valence edge less the insulator's, and that for electrons is the insulator's conduction edge less the channel's. By our own rule, the glass's valence edge passes over one filled level for every 20 anions, which in oxides usually puts it 0.2 to 0.7 eV under the highest, and with nitrogen can put it further. Its conduction edge passes over up to as many empty levels that are spread over fewer than ten atoms.", "run_times": ["r²SCAN and HSE06 on the channel's crystal (8 atoms): 8 s on 16 vCPUs (Intel Xeon).", "melt, quench and vibrations of the glass with PET-MAD, 6 runs (104 atoms): 1,890 to 2,633 s each on 4 vCPUs (AMD EPYC).", "r²SCAN relaxation of the glass in the DFT code, 6 runs (104 atoms): 141 to 347 s each on 16 vCPUs (AMD EPYC, Intel Xeon).", "levels of the glass in the DFT code, once with HSE06 and twice with dielectric-dependent PBE0, 6 runs (104 atoms): 183 to 404 s each on 16 vCPUs (AMD EPYC, Intel Xeon).", "melt and quench of the insulator on the channel with PET-MAD, 10 runs (273 atoms): 1,153 to 1,416 s each on 16 vCPUs (AMD EPYC).", "r²SCAN relaxation of the stack in the DFT code, 10 runs (369 atoms): 202 to 461 s each on 16 vCPUs (AMD EPYC, Intel Xeon)."]}